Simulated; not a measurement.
{"material": "amorphous SiO₂/largely crystalline HfO₂ with an oxide layer of 75% Gd and 25% Ra", "family": "dipole layers between amorphous silica and largely crystalline hafnia", "design": {"dopant": "Gd", "codopant": "Ra", "share": 25}, "added_cations_1e14_per_cm2": {"Gd": 5.44, "Ra": 1.81}, "method": "Learned potentials made this structure. NEP89 quenched the two films, and PET-MAD relaxed them, and then, with every mass set to 25 u, melted the middle of the stack at 5000 K, held it at 3200 K for 4.5 ps, cooled it to 1400 K in 9 ps and then to 100 K, and relaxed it. r²SCAN in VASP at 420 eV (PAW, Γ point, dipole correction) then relaxed it for up to 12 steps, towards 0.12 eV/Å. Atoms tagged 0 stayed where the potentials put them, and those tagged 2 moved as one body. A threshold shift is the vacuum step of a blank, which is the same stack with a layer of HfO₂, less this stack's. The learned potential is poor for open 4f shells, so it melted Y in place of Gd, and only the DFT relaxation tells the two apart. There Gd is trivalent, with its 4f electrons held in the core, so their levels are left out of the gap. Our DFT code has no PAW file of Eu, Gd or Yb with 4f in the core, so VASP calculated these cells. The undoped ones are our DFT code's.", "check_against_measurements": "This method missed its check: for six elements, differences between mean shifts were 0.32 V off, where 0.25 was allowed and predicting no change gives 0.44. That supports a large change's direction, and not its size. The other quantities are unchecked. Measured with Gd alone, in other stacks: about −0.35 V from a cap of unknown dose, though +0.11 V without the gate's silicon overlayer (Caraveo-Frescas et al., Applied Physics Letters, 2012). No measured shift was compared for Ra.", "limits": "There is no silicon channel, gate metal or fixed charge, and the layer was put at the interface by hand. The potentials have no explicit long-range electrostatics. PET-MAD's energies favour large dipoles more than r²SCAN's do, so it probably exaggerates differences between layers. The slab's free faces can set its gap. The melt's height is fixed by an assumed volume for each oxide, which the added thickness mostly repeats.", "note": "This is one small glass. Its step scatters from glass to glass by 0.6 to 1.2 V, depending on the layer, so only the mean of many is a prediction. A state's shares are of its weight inside VASP's PAW spheres, and another division would give other shares.", "zero_of_the_shifts": "The blank only adds HfO₂ to HfO₂, which should shift nothing, yet its vacuum step lies 0.26 ± 0.05 V from that of the stack with no layer, for an unknown cause. So the zero of these shifts is unsure by about that much, and those from the blank were mostly more negative than the measured ones.", "threshold_shift_of_all_cells_V": {"mean": -0.665, "standard_error": 0.073, "cells": 128, "mean_from_the_stack_with_no_layer": -0.4}, "r2SCAN": {"vacuum_step_hafnia_less_silica_eV": -0.069, "slab_gap_eV": 3.712, "highest_filled_state_shares": {"Si": 0.0, "O": 0.93, "Hf": 0.05, "Gd": 0.01, "Ra": 0.01}, "lowest_empty_state_shares": {"Si": 0.14, "O": 0.35, "Hf": 0.02, "Gd": 0.48, "Ra": 0.01}, "threshold_shift_V": -1.474, "largest_force_left_eV_per_angstrom": 0.119, "dopants": {"Gd": {"effective_coordination_number": 4.72, "oxygen_bond_angstrom": 2.253, "share_of_its_oxygens_on_Si": 0.61, "share_of_its_oxygens_on_Hf": 0.39}, "Ra": {"effective_coordination_number": 6.75, "oxygen_bond_angstrom": 2.801, "share_of_its_oxygens_on_Si": 0.14, "share_of_its_oxygens_on_Hf": 0.86}}, "Si_O_Si_bridges": 41, "oxygens_on_one_Si": 14, "O_O_bonds": 0}, "structure_from_the_learned_potentials": {"cell_angstrom": [10.5, 10.5, 29.0], "elements": "Si O Si Si Si O O O O Si O O Si O O O O O Si O O Si O O Si Si O Si O Si O O O O Si O O Si O Si O O O Si Si O Si Si Si O Si O O O Si O O O O O O O O Si O O O O O Si O O Hf O Hf O O O O O O Hf O O O Hf Hf O Hf O O Hf Hf Hf O O Hf O Hf O O Hf Hf Hf O Hf O O O Hf O O Hf Hf Hf O O O O O O Hf O O Hf O O O O O O O O O O Hf O O Hf Hf O O O O O O Gd O O Gd Ra O Gd Gd Gd Ra O O O O Gd O O", "tags": "0000100111000100000111001101100111011011100001101100001110011011110010002212121222122121222221112111211221222211221221211221112222211111121111111111111111111111111", "positions_angstrom": [[8.664, 9.329, 6.043], [10.185, 8.838, 5.982], [7.684, 6.596, 5.896], [7.259, 2.282, 8.322], [6.72, 10.27, 15.215], [2.057, 10.131, 5.964], [5.978, 1.662, 7.529], [2.789, 5.548, 10.885], [4.75, 6.929, 12.213], [2.881, 2.4, 8.906], [9.453, 3.037, 5.05], [3.985, 9.291, 7.44], [4.941, 5.082, 6.07], [1.462, 10.279, 10.28], [10.035, 4.465, 7.299], [1.264, 8.725, 8.028], [8.048, 9.364, 7.564], [1.68, 3.224, 8.096], [7.469, 8.053, 8.363], [10.145, 8.807, 15.373], [3.744, 7.504, 9.685], [9.536, 10.212, 14.613], [6.226, 5.941, 5.553], [8.746, 0.332, 5.433], [5.368, 4.396, 8.962], [4.167, 6.396, 10.829], [8.416, 2.32, 7.207], [10.196, 4.636, 13.071], [4.251, 3.245, 9.039], [5.539, 1.998, 5.983], [4.389, 0.881, 5.712], [7.971, 10.073, 14.152], [9.696, 9.308, 9.949], [7.294, 1.238, 9.562], [3.386, 0.126, 6.754], [2.703, 2.13, 10.559], [0.48, 5.061, 9.699], [2.026, 5.938, 5.917], [5.419, 9.364, 14.825], [6.235, 0.273, 10.388], [6.864, 3.769, 8.867], [6.88, 1.986, 5.06], [7.811, 8.13, 5.295], [4.512, 8.522, 8.741], [0.859, 4.606, 8.213], [0.327, 3.179, 12.799], [3.815, 1.734, 11.819], [1.22, 8.806, 6.407], [1.253, 6.027, 10.724], [5.374, 5.395, 10.27], [9.922, 4.499, 5.67], [8.8, 5.603, 5.274], [1.813, 5.718, 7.518], [5.887, 7.891, 8.222], [8.507, 8.816, 10.934], [3.986, 2.706, 13.065], [5.268, 1.254, 11.255], [4.932, 5.23, 7.673], [3.539, 5.602, 5.451], [1.088, 7.62, 10.468], [10.482, 10.14, 13.261], [0.9, 5.006, 5.154], [5.18, 9.766, 9.676], [0.799, 9.022, 9.6], [7.736, 7.735, 9.945], [8.889, 7.91, 12.215], [4.967, 3.49, 5.759], [1.839, 7.519, 5.664], [7.35, 9.922, 11.255], [8.409, 1.913, 5.636], [7.998, 6.759, 7.511], [3.024, 1.074, 7.997], [6.245, 5.286, 22.424], [7.357, 3.536, 22.134], [10.452, 10.378, 19.835], [10.078, 0.034, 21.936], [4.433, 5.985, 16.274], [7.687, 1.787, 23.948], [8.66, 5.047, 20.26], [4.878, 1.783, 23.9], [10.077, 3.529, 21.932], [3.581, 0.033, 23.523], [0.35, 2.558, 17.528], [2.109, 0.032, 22.131], [7.358, 0.038, 22.135], [7.192, 9.098, 18.46], [0.993, 1.783, 22.413], [5.902, 4.966, 20.254], [0.995, 8.783, 22.416], [2.436, 8.784, 23.946], [2.436, 1.786, 23.939], [8.833, 3.533, 23.521], [0.995, 5.282, 22.414], [0.245, 3.681, 19.443], [9.058, 2.598, 19.322], [8.825, 7.864, 18.616], [6.246, 8.787, 22.422], [3.409, 8.892, 19.799], [9.724, 6.546, 19.749], [1.789, 7.485, 17.848], [4.829, 0.036, 21.94], [2.433, 7.218, 19.742], [1.472, 8.901, 16.497], [8.832, 0.036, 23.523], [7.689, 5.284, 23.95], [2.121, 1.556, 17.787], [10.13, 1.784, 23.893], [4.879, 5.285, 23.899], [2.107, 7.033, 22.132], [6.242, 1.786, 22.424], [10.476, 5.506, 14.464], [2.688, 10.411, 16.275], [3.581, 7.032, 23.524], [3.579, 3.533, 23.523], [9.051, 1.47, 17.443], [10.076, 7.032, 21.932], [4.879, 8.783, 23.896], [8.722, 0.066, 18.912], [2.436, 5.283, 23.945], [5.966, 2.14, 20.148], [6.282, 9.058, 20.275], [8.835, 7.034, 23.524], [7.689, 8.79, 23.95], [0.897, 1.603, 20.22], [4.163, 3.601, 19.894], [3.315, 2.344, 16.352], [4.828, 7.034, 21.94], [10.131, 5.282, 23.889], [4.828, 3.534, 21.941], [2.108, 3.535, 22.128], [10.131, 8.779, 23.892], [10.301, 5.269, 18.201], [9.784, 0.955, 15.58], [0.708, 8.543, 20.292], [2.254, 3.495, 18.901], [4.673, 10.347, 19.894], [3.685, 5.759, 19.311], [7.357, 7.037, 22.14], [7.339, 3.735, 19.354], [5.364, 5.905, 18.046], [2.171, 7.87, 14.834], [7.462, 2.56, 17.396], [5.03, 3.788, 18.154], [7.2, 5.128, 17.899], [5.962, 1.228, 15.248], [6.21, 7.639, 17.58], [0.438, 7.742, 13.456], [8.654, 4.827, 12.637], [0.569, 5.828, 12.167], [4.719, 7.338, 14.569], [2.009, 4.858, 16.333], [6.684, 6.626, 14.161], [5.441, 1.859, 17.331], [7.197, 6.302, 12.203], [0.928, 1.14, 11.927], [8.413, 6.388, 16.131], [5.574, 10.382, 18.156], [0.836, 10.358, 18.01], [7.582, 10.082, 16.606], [1.045, 5.554, 20.343], [3.844, 0.994, 14.626], [2.931, 0.531, 12.579], [3.657, 1.479, 19.138]]}, "structure_after_r2SCAN": {"cell_angstrom": [10.5, 10.5, 29.0], "elements": "Si O Si Si Si O O O O Si O O Si O O O O O Si O O Si O O Si Si O Si O Si O O O O Si O O Si O Si O O O Si Si O Si Si Si O Si O O O Si O O O O O O O O Si O O O O O Si O O Hf O Hf O O O O O O Hf O O O Hf Hf O Hf O O Hf Hf Hf O O Hf O Hf O O Hf Hf Hf O Hf O O O Hf O O Hf Hf Hf O O O O O O Hf O O Hf O O O O O O O O O O Hf O O Hf Hf O O O O O O Gd O O Gd Ra O Gd Gd Gd Ra O O O O Gd O O", "tags": "0000100111000100000111001101100111011011100001101100001110011011110010002212121222122121222221112111211221222211221221211221112222211111121111111111111111111111111", "positions_angstrom": [[8.664, 9.329, 6.043], [10.185, 8.838, 5.982], [7.684, 6.596, 5.896], [7.259, 2.282, 8.322], [6.66, 10.433, 15.051], [2.057, 10.131, 5.964], [5.978, 1.662, 7.529], [2.748, 5.529, 10.807], [4.658, 6.944, 12.193], [2.883, 2.407, 8.889], [9.453, 3.037, 5.05], [3.985, 9.291, 7.44], [4.941, 5.082, 6.07], [1.507, 10.307, 10.196], [10.035, 4.465, 7.299], [1.264, 8.725, 8.028], [8.048, 9.364, 7.564], [1.68, 3.224, 8.096], [7.469, 8.053, 8.363], [10.047, 8.882, 15.306], [3.731, 7.495, 9.652], [9.478, 10.274, 14.514], [6.226, 5.941, 5.553], [8.746, 0.332, 5.433], [5.363, 4.393, 8.962], [4.12, 6.388, 10.812], [8.416, 2.32, 7.207], [10.145, 4.636, 12.997], [4.27, 3.225, 8.986], [5.539, 1.998, 5.983], [4.389, 0.881, 5.712], [7.919, 10.19, 14.019], [9.712, 9.35, 9.993], [7.305, 1.242, 9.557], [3.386, 0.126, 6.754], [2.676, 2.187, 10.511], [0.427, 5.079, 9.668], [2.026, 5.938, 5.917], [5.365, 9.511, 14.694], [6.216, 0.289, 10.384], [6.864, 3.773, 8.85], [6.88, 1.986, 5.06], [7.811, 8.13, 5.295], [4.512, 8.522, 8.741], [0.859, 4.606, 8.213], [0.278, 3.184, 12.708], [3.776, 1.791, 11.763], [1.22, 8.806, 6.407], [1.219, 6.033, 10.693], [5.337, 5.388, 10.26], [9.922, 4.499, 5.67], [8.8, 5.603, 5.274], [1.813, 5.718, 7.518], [5.887, 7.891, 8.222], [8.495, 8.838, 10.948], [3.977, 2.792, 12.964], [5.222, 1.28, 11.186], [4.932, 5.23, 7.673], [3.539, 5.602, 5.451], [1.077, 7.628, 10.443], [10.423, 10.148, 13.162], [0.9, 5.006, 5.154], [5.181, 9.76, 9.667], [0.807, 9.038, 9.598], [7.76, 7.766, 9.923], [8.84, 7.906, 12.204], [4.967, 3.49, 5.759], [1.839, 7.519, 5.664], [7.324, 9.932, 11.238], [8.409, 1.913, 5.636], [7.998, 6.759, 7.511], [3.024, 1.074, 7.997], [6.098, 5.349, 22.206], [7.21, 3.599, 21.915], [10.3, 10.435, 19.652], [9.931, 0.097, 21.718], [4.332, 6.011, 16.217], [7.541, 1.85, 23.729], [8.545, 5.1, 20.106], [4.732, 1.846, 23.681], [9.93, 3.592, 21.713], [3.434, 0.096, 23.304], [0.224, 2.64, 17.388], [1.962, 0.096, 21.912], [7.212, 0.101, 21.916], [7.052, 9.188, 18.255], [0.846, 1.846, 22.194], [5.775, 5.053, 20.084], [0.848, 8.846, 22.197], [2.29, 8.847, 23.727], [2.289, 1.849, 23.72], [8.686, 3.596, 23.302], [0.848, 5.345, 22.196], [0.096, 3.753, 19.264], [8.925, 2.666, 19.155], [8.655, 7.949, 18.5], [6.099, 8.85, 22.204], [3.273, 8.94, 19.605], [9.572, 6.609, 19.583], [1.632, 7.548, 17.726], [4.682, 0.099, 21.721], [2.296, 7.264, 19.592], [1.371, 8.984, 16.417], [8.685, 0.099, 23.304], [7.543, 5.347, 23.731], [1.985, 1.64, 17.658], [9.984, 1.847, 23.674], [4.732, 5.348, 23.68], [1.96, 7.096, 21.913], [6.096, 1.85, 22.205], [10.412, 5.512, 14.374], [2.63, 10.45, 16.244], [3.435, 7.095, 23.305], [3.432, 3.596, 23.304], [8.932, 1.549, 17.294], [9.929, 7.095, 21.714], [4.732, 8.846, 23.677], [8.572, 0.144, 18.76], [2.289, 5.346, 23.726], [5.86, 2.206, 19.952], [6.14, 9.124, 20.062], [8.688, 7.097, 23.305], [7.542, 8.853, 23.731], [0.753, 1.654, 20.025], [4.009, 3.683, 19.704], [3.167, 2.414, 16.225], [4.681, 7.097, 21.721], [9.984, 5.344, 23.67], [4.681, 3.597, 21.722], [1.961, 3.598, 21.909], [9.984, 8.842, 23.673], [10.144, 5.343, 18.044], [9.736, 1.045, 15.443], [0.576, 8.615, 20.097], [2.116, 3.56, 18.762], [4.522, 10.392, 19.688], [3.545, 5.82, 19.156], [7.21, 7.1, 21.921], [7.214, 3.804, 19.207], [5.286, 6.006, 17.95], [2.092, 7.949, 14.789], [7.375, 2.671, 17.242], [4.918, 3.885, 18.013], [7.078, 5.216, 17.797], [5.911, 1.39, 15.049], [6.091, 7.737, 17.332], [0.382, 7.72, 13.437], [8.616, 4.794, 12.528], [0.535, 5.816, 12.112], [4.699, 7.407, 14.606], [1.909, 4.968, 16.294], [6.646, 6.671, 14.115], [5.344, 1.95, 17.175], [7.125, 6.264, 12.171], [0.834, 1.169, 11.857], [8.424, 6.402, 16.067], [5.397, 10.413, 17.948], [0.665, 10.453, 17.832], [7.484, 10.294, 16.474], [0.9, 5.628, 20.149], [3.761, 1.01, 14.555], [2.871, 0.598, 12.498], [3.53, 1.554, 18.997]]}, "run_times": ["melt and quench of 2 cells with the learned potential PET-MAD, 64 runs (163 atoms): 2,218 to 5,334 s each on 4 vCPUs (AMD EPYC, Intel Xeon).", "r²SCAN relaxation in VASP, 128 runs (163 atoms): 1,166 to 4,806 s each on 16 vCPUs (AMD EPYC, Intel Xeon).", "HSE06 single point in VASP, 4 runs (163 atoms): 1,309 to 2,585 s each on 16 vCPUs (AMD EPYC, Intel Xeon)."]}